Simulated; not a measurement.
{"formula": "Ni2FeS4", "space_group": "Imma", "property": "magnetic ground state among collinear orders", "method": {"name": "r²SCAN", "program": "dft", "known_error": "On metals of V to Ni other than oxides and halides in our tests, it told rightly whether a magnet has a net moment or is an antiferromagnet in 82 of 96, made strong magnets' net moments 14% too large on average, and gave moments to 13 of 22 that have no magnetic order. Its competing phases and elements may have used any of our builds. Put on one zero, their energies agreed within 0.13 meV per atom in nine of ten, but about one magnetic run in fifty ended in another state."}, "notes": ["The moments are spins alone, and a site's is that within a sphere whose radius is about 0.4 of its atom's shortest bond.", "A label such as Ni1 counts that element's sites, in the structure's order.", "Moments that are too large can reverse the polarisation's sign, as they do in iron.", "In our tests r²SCAN made most magnetic metals' net moments too large, a few by over half. A weak moment can be several times too large, and even a large one may not be real.", "Without a U, r²SCAN can turn an insulating sulfide or selenide with moments into a metal, as r²SCAN did GaV₄S₈ in our tests, though most such metals had no gap in HSE06 either."], "caution": "Some of these results are doubtful; see the notes after them.", "structure": {"cell": {"a": 6.498, "b": 6.73, "c": 9.427}, "sites": [["Ni", "4a", 0, 0, 0], ["Ni", "4e", 0, 0.25, 0.6273], ["Fe", "4c", 0.25, 0.25, 0.25], ["S", "8h", 0, 0.0148, 0.2424], ["S", "8i", 0.2363, 0.25, 0.0102]], "relaxed_in": "r²SCAN", "starting_structure": "a calculated one from the Alexandria database"}, "values": {"magnetic_order": "ferrimagnetic", "kind_of_order_is_decided_in_this_method": true, "net_moment_μB_per_formula_unit": 1.35, "magnetisation_T": 0.15, "site_moments_μB": {"Ni1": -0.34, "Ni2": 0.18, "Fe": 1.42}, "spin_polarisation_at_fermi_level_percent": -25, "list_of_orders": [{"order": "parallel spins on Fe with Ni1 opposed", "energy_meV_per_magnetic_atom": 0}, {"order": "spins opposed in none of the Fe–Fe pairs at 3.25 Å and half at 5.79 Å", "energy_meV_per_magnetic_atom": 19.5}, {"order": "spins opposed in none of the Fe–Fe pairs at 3.25 Å and all at 5.79 Å", "energy_meV_per_magnetic_atom": 34}, {"order": "spins opposed in half of the Fe–Fe pairs at 3.25 Å and half at 5.79 Å", "energy_meV_per_magnetic_atom": 52}, {"order": "spins opposed in all of the Fe–Fe pairs at 3.25 Å and all at 5.79 Å", "energy_meV_per_magnetic_atom": 79}]}, "ground_state": {"method": "r²SCAN", "program": "dft", "energy_above_hull_meV_per_atom": 33}, "notes_on_the_results": {"notes": ["By their coarse meshes of k-points, the list's energies can be several meV off.", "The polarisation is averaged over about 0.1 eV, and is negative since it favours the minority spin.", "The crystal lies 33 meV per atom above another structure of this formula, one from the Materials Project in space group Fd-3m.", "This is the lowest state found from 18 collinear starts. The list's distances and energies, per Fe, are from rougher runs with fewer k-points, on the structure relaxed from parallel spins. With the two compared states relaxed and with the full k-points, the best other state whose large spins aren't parallel lies 19.1 meV per Fe higher. The list leaves out further states, from +133 up."]}}